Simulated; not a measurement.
{"formula": "Li2Pt(OH)6", "space_group": "P-3", "property": "band gap", "method": {"name": "HSE06, without phonons or spin–orbit coupling, but for the values that name the coupling", "program": "dft", "known_error": "We have no test on such crystals, and in our tests on nine compounds of Pd, Pt or Ir without moments, none an oxide, fluoride or chloride, HSE06 missed the measured gap by 0.3 eV on average, either way."}, "notes": ["If this gap lies between the filled and the empty d levels of Pt, excitations within that shell can absorb light far below it.", "The change that spin–orbit coupling makes to the gap is from HSE06 made self-consistent with it."], "structure": {"cell": {"a": 5.315, "c": 4.45}, "sites": [["Li", "2d", "1/3", "2/3", 0.0447], ["Pt", "1a", 0, 0, 0], ["O", "6g", -0.0073, 0.3168, 0.2423], ["H", "6g", 0.138, 0.7743, 0.5879]], "relaxed_in": "r²SCAN+rVV10", "starting_structure": "a calculated one from the Materials Project"}, "values": {"band_gap_eV": 4.53, "gap_type": "indirect", "valence_top_at": "M", "conduction_bottom_at": "L", "least_direct_gap_eV": 4.56, "least_direct_gap_at": "L", "band_gap_with_spin_orbit_eV": 4.52, "least_direct_gap_with_spin_orbit_eV": 4.56}, "ground_state": {"method": "r²SCAN+rVV10", "program": "dft", "energy_above_hull_meV_per_atom": 0, "band_gap_eV": 3.08, "band_gap_with_spin_orbit_eV": 3.06, "magnetic_order": "none"}, "run_times": {"this_property": ["HSE06 single point with band energies (15 atoms, 48 k-points, bands at 1 k-point): 11 s on 16 vCPUs (AMD EPYC).", "HSE06 single point (15 atoms, 4×4×4 k-mesh): 7 s on 16 vCPUs (AMD EPYC).", "HSE06+SOC single point (15 atoms, 4×4×4 k-mesh): 38 s on 16 vCPUs (AMD EPYC).", "Together these used 15 vCPU-minutes."]}}